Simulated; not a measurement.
{"formula": "Ag2Nb(S2)(P2S6)", "space_group": "Pnma", "property": "relaxed structure and ground state", "method": {"name": "revPBE+D3", "program": "dft", "in_general": "The crystal is relaxed with density functional theory in a plane-wave PAW code, using revPBE+D3, with spin. That is revPBE, a GGA functional, with the D3(BJ) correction for dispersion forces. DFT starts from a learned potential's guess (PET-MAD or PET-OMat) where that lies near the starting structure, and from the starting structure too where the guess goes far. A few collinear magnetic orders are tried wherever a moment survives, and the relaxation keeps the starting symmetry unless such an order lowers it. All this is at 0 K, for perfectly ordered crystals, without zero-point energy, spin–orbit coupling or a Hubbard U."}, "values": {"volume_Å3_per_atom": 19.78, "density_g_per_cm3": 4.05, "formation_energy_eV_per_atom": -0.396, "band_gap_eV": 1.41, "least_direct_gap_eV": 1.49, "magnetic_order": "none"}, "structure": {"cell": {"a": 11.853, "b": 26.408, "c": 6.571}, "sites": [["Ag", "8d", 0.0883, 0.0537, 0.0196], ["Ag", "8d", 0.1498, 0.0452, 0.5263], ["Nb", "8d", 0.131, 0.696, 0.9736], ["P", "8d", 0.1066, 0.6064, 0.3105], ["P", "8d", 0.155, 0.6071, 0.6371], ["S", "4c", 0.0422, 0.25, 0.055], ["S", "4c", 0.1955, 0.25, 0.5095], ["S", "4c", 0.2977, 0.25, 0.7575], ["S", "4c", 0.4421, 0.25, 0.1939], ["S", "8d", 0.0006, 0.6652, 0.2642], ["S", "8d", 0.0092, 0.6254, 0.7812], ["S", "8d", 0.0353, 0.536, 0.2754], ["S", "8d", 0.2292, 0.5383, 0.6965], ["S", "8d", 0.2402, 0.1665, 0.1761], ["S", "8d", 0.2491, 0.624, 0.1554]], "relaxed_in": "revPBE+D3", "starting_structure": "a measured one from the Crystallography Open Database", "before_relaxation": {"space_group": "Pnma", "cell": {"a": 12.219, "b": 26.372, "c": 6.752}, "sites": [["Ag", "8d", 0.0848, 0.0546, 0.0133], ["Ag", "8d", 0.1493, 0.0437, 0.5078], ["Nb", "8d", 0.1325, 0.6956, 0.9667], ["P", "8d", 0.1068, 0.6064, 0.3074], ["P", "8d", 0.1576, 0.6071, 0.6257], ["S", "4c", 0.0351, 0.25, 0.0604], ["S", "4c", 0.2002, 0.25, 0.4996], ["S", "4c", 0.2977, 0.25, 0.7404], ["S", "4c", 0.4388, 0.25, 0.1957], ["S", "8d", 0.005, 0.6645, 0.251], ["S", "8d", 0.0188, 0.6228, 0.7765], ["S", "8d", 0.0309, 0.5375, 0.2804], ["S", "8d", 0.2346, 0.5393, 0.6737], ["S", "8d", 0.2417, 0.1659, 0.1764], ["S", "8d", 0.2434, 0.6213, 0.1479]]}}, "measured": ["The calculation began from the structure of COD 1509676 (Wu and Bensch, Journal of Solid State Chemistry, 2008, doi:10.1016/j.jssc.2008.11.017)."], "notes_on_the_results": {"notes": ["Relaxed Ag₂Nb(S₂)(P₂S₆): space group Pnma, 104 atoms in the primitive cell, 19.78 Å³ per atom, 4.05 g/cm³", "Neighbours: Ag1 has 4 S (3 at 2.47 to 2.58 and 1 at 2.97 Å) [AgS₄, with angles of 78 to 148°]. Ag2 has 5 S (4 at 2.55 to 2.65 and 1 at 3.03 Å) [distorted AgS₅ square pyramid; 1 more S at 3.48 Å]. Nb has 8 S at 2.48 to 2.68 Å and 1 Nb at 2.85 Å. P1 and P2 have 3 S at 2.02 to 2.06 Å and 1 P at 2.22 Å. S1, S2, S3 and S4 have 1 S at 2.03 Å and 2 Nb at 2.48 to 2.51 Å. S5 and S9 have 1 P at 2.02 Å and 1 Nb at 2.59 to 2.60 Å (P–S–Nb 88 to 89°). S6 and S10 have 1 P at 2.03 Å, 1 Ag at 2.55 to 2.58 Å and 1 Nb at 2.65 to 2.68 Å. S7 has 1 P at 2.06 Å and 4 Ag (2 at 2.47 to 2.56 and 2 at 2.97 to 3.03 Å). S8 has 1 P at 2.06 Å and 3 Ag (1 at 2.49, 1 at 2.60 and 1 at 2.65 Å). The shortest Ag–Ag distance is 3.33 Å.", "DFT ends in this structure both from the starting structure and from a learned potential's guess.", "Formation energy: −0.396 eV per atom, from fcc Ag (space group Fm-3m), bcc Nb (space group Im-3m), black P (space group Cmce; measured enthalpies usually start from red P or else from white P, which lies higher) and orthorhombic S₈ (space group Fddd).", "Magnetism: no moments survive from a start with parallel spins.", "Band gap (revPBE+D3): 1.41 eV, indirect, from Γ to a point near k = (0, 0, 0.2). At their nearest, the two edges' k-points lie 0.19 Å⁻¹ apart. The least direct gap is 1.49 eV, at a point near k = (0, 0, 0.13). Here k is in the reciprocal axes of the conventional cell."]}, "run_times": {"this_calculation": ["The learned potential PET-MAD, first guess at the structure, which DFT may not use (104 atoms): 31 s on 4 vCPUs (AMD EPYC).", "revPBE+D3 single point, 3 runs (104 atoms): from 39 s (24 k-points) to 80 s (6 k-points, spin-polarised) on 16 vCPUs, summing to 3.3 min.", "revPBE+D3 relaxation, 2 runs (104 atoms, 6 k-points): 44 s (7 steps) and 66 s (9 steps) on 16 vCPUs (AMD EPYC).", "revPBE+D3 single point with band energies, 2 runs (104 atoms, 6 k-points): 36 s (bands at 12 k-points) and 77 s (bands at 37 k-points) on 16 vCPUs (AMD EPYC).", "s-dftd3, D3 dispersion energies at several volumes (104 atoms): 1 s on 4 vCPUs (AMD EPYC).", "Together these used 1.9 vCPU-hours."]}}